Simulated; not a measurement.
{"formula": "Y8Ge5As", "space_group": "I-4", "property": "magnetic moments under pressure", "method": {"name": "r²SCAN, from cells of slightly less and more volume with the shape and atoms relaxed, at 0 K", "program": "dft", "known_error": "In our tests of r²SCAN on three strongly magnetic metals, the net moment's fall with pressure was within 12% of the measured one in two of them, but three times too small in YFe₂, and in 29 crystals whose d ln m/d ln V was 1 or more, another meta-GGA found no magnetic order in half, and typically differed by a factor of two in the rest."}, "caution": "The crystal's structure or ground state is in some doubt; see the notes after the results.", "structure": {"cell": {"a": 8.82, "c": 8.83}, "sites": [["Y", "8g", 0.0657, 0.1842, 0.3094], ["Y", "8g", 0.0664, 0.3146, 0.9388], ["Ge", "2a", 0, 0, 0], ["Ge", "8g", 0.1257, 0.2498, 0.6241], ["As", "2c", 0, 0.5, 0.25]], "relaxed_in": "r²SCAN", "starting_structure": "a calculated one from the Alexandria database"}, "values": {"log_moment_slope_with_log_volume": null, "hydrostatic_bulk_modulus_GPa": 72.3}, "ground_state": {"method": "r²SCAN", "program": "dft", "energy_above_hull_meV_per_atom": 27, "magnetic_order": "ferromagnetic", "kind_of_order_is_decided_in_this_method": false}, "notes_on_the_results": {"notes": ["With 2% less and more volume (steps of 0.02 in ln V), and the shape and atoms relaxed, in the same magnetic order, the pressure changes by +1.50 and −1.39 GPa, which is a bulk modulus of 72.3 GPa. Each 1% of volume changes a by 0.33% and c by 0.34%.", "The moments are too weak for a slope, at 0.044 μB per atom. From the squeezed cell to the stretched one, the integral of the spin density's size is 0.034, 0.044 and 0.051 μB per atom.", "The remaining notes are on the crystal's structure and ground state.", "The magnetic order is undecided, since no order with opposed spins was tried. DFT often gives a metal weak moments that the real one lacks, so this one's may not be real."]}, "run_times": {"this_property": ["r²SCAN relaxation in a fixed cell, 5 runs (14 atoms, 256 k-points, spin-polarised): from 40 s (2 steps) to 2.4 min (3 steps) on 16 vCPUs, summing to 8.3 min."]}}